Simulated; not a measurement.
{"material": "Zr₃Co on GaN(0001)", "family": "contacts to nitride semiconductors", "design": {"semiconductor": "GaN", "face": "(0001)", "contact": "Zr3Co"}, "name": "Zr₃Co on GaN(0001)", "semiconductor": "GaN", "semiconductor_face": "(0001)", "contact": "Zr3Co", "contact_structure": "relaxed from COD 1524752", "contact_space_group": "Cmcm", "spin": "parallel moments", "terminating_element": null, "segregated_element": null, "method": "Periodic cells of alternating semiconductor and contact, each with two interfaces and its own orientation of the contact, which takes the strain. The learned potential PET-MAD chose each cell's endings and arrangement. Our DFT code then relaxed all but the semiconductor's middle in r²SCAN (PAW, 480 eV). A barrier joins r²SCAN's Fermi level to the bulk's HSE06 band edges through the electrostatic potential in that middle, with spin–orbit coupling in the valence edge. It is the named face's, and the interface energy is the mean of that face's and the opposite one's. The interface energy is against the bulk semiconductor and the strained contact, whose strain energy is the learned potential's, at the chemical potentials given, which are in the middle of any range that is left free, and against the pure element for any added atoms. That with no reservoir has each cell at the potentials that favour it least, of those that the two crystals allow. A relaxation has settled once its forces are under 0.12 eV/Å and the next step promises under 0.03 eV, or once they are under 0.35 eV/Å and two steps have gained under 0.03 eV.", "check_against_measurements": {"summary": "This method failed its comparison with measurements on such contacts. Against published electron barriers of 13 contacts on GaN and AlN, it was 1.16 eV off (root mean square), though studies of n-type and p-type layers differ by more than that among themselves. Within one study, the difference between two contacts was 1.00 eV off, which is worse than the 0.42 eV of predicting none. AlGaN₂, BN, most compounds and interface energies are unchecked. That comparison came before the search was made to favour stoichiometric faces, and a rerun of most of its cases was still worse than predicting none. The calculated gaps of GaN and AlN are 3.15 and 5.61 eV, against a measured 3.43 (Liu et al., MRS Proceedings) and 6.02 (Physical Review B 82, 075208, 2010). So these values are this method's, and aren't known to be a real contact's.", "properties": {}}, "notes": ["on this polar face the barrier is rough, as the potential's slope in the semiconductor's middle is followed in a straight line to the face", "every interface is clean and at 0 K; the search lets the outer 3 to 4 Å of each crystal mix, which for a reactive metal can take up most or all of the contact, as that may be only 11 Å thick", "the search is short and can miss the lowest arrangement, and the barriers have no image lowering or band bending", "the k-mesh is shifted to leave out the zone's centre, so states at a band's very edge aren't sampled; a negative barrier means that the Fermi level lies in the band, and its size is rough", "VASP supplied the band edges' small steps from the k-mesh to the true extrema, and the spin–orbit shift", "in choosing the cells, any more or less N than a stoichiometric face has was priced at whichever end of the semiconductor's range of chemical potentials favours it least", "the learned potential has no spin; in r²SCAN the moments were set parallel and no other order was tried, though the real crystal may be antiferromagnetic or nonmagnetic", "the search could add or remove outer atoms, so the element that meets the contact needn't be the one that usually ends this face"], "caution": "Some of these results are doubtful; see the notes after them.", "electron_barrier_eV": 0.35, "hole_barrier_eV": 2.8, "hse06_band_gap_eV": 3.15, "interface_energy_J_per_m2": -1.24, "interface_energy_with_no_reservoir_J_per_m2": -0.47, "values_are": "means over the cells", "cells_without_a_result": 0, "barrier_standard_error_eV": 0.27, "barrier_standard_error_is": "from the 0.27 eV by which such a contact's cells usually scatter", "chemical_potentials_against_the_elements_eV": {"Ga": -0.65, "N": -0.65, "Zr": -0.1, "Co": -0.3}, "cells": [{"contact_face": "(001)", "contact_strains_percent": [2.1, -0.5], "area_angstrom2": 70.4, "formula": "Co16Ga64N73Zr57", "electron_barrier_eV": 0.35, "hole_barrier_eV": 2.8, "interface_energy_J_per_m2": -1.24, "rough_electron_barrier_at_the_opposite_face_eV": 0.12, "depth_of_the_deepest_atom_whose_bonding_differs_from_the_bulks_angstrom": 5.2, "k_mesh": [4, 2, 1], "largest_force_eV_per_angstrom": 0.074, "relaxation_settled": true, "thickest_mixed_layer_angstrom": 2.0, "contact_atoms": 73, "contact_atoms_over_3.6_angstrom_from_the_semiconductors": 46, "structure_from_the_learned_potential": {"lattice_angstrom": [[6.377, 0.0, 0.0], [0.0, 11.045, 0.0], [-0.923, 1.024, 42.375]], "species": ["Zr", "Zr", "Zr", "Zr", "Co", "Co", "Co", "Co", "Zr", "Zr", "N", "Zr", "Zr", "Zr", "Zr", "Zr", "N", "N", "N", "N", "N", "N", "N", "N", "Ga", "Ga", "Ga", "Ga", "Ga", "Ga", "Ga", "Ga", "N", "N", "N", "N", "N", "N", "N", "N", "Ga", "Ga", "Ga", "Ga", "Ga", "Ga", "Ga", "Ga", "N", "N", "N", "N", "N", "N", "N", "N", "Ga", "Ga", "Ga", "Ga", "Ga", "Ga", "Ga", "Ga", "N", "N", "N", "N", "N", "N", "N", "N", "Ga", "Ga", "Ga", "Ga", "Ga", "Ga", "Ga", "Ga", "N", "N", "N", "N", "N", "N", "N", "N", "Ga", "Ga", "Ga", "Ga", "Ga", "Ga", "Ga", "Ga", "N", "N", "N", "N", "N", "N", "N", "N", "Ga", "Ga", "Ga", "Ga", "Ga", "Ga", "Ga", "Ga", "N", "N", "N", "N", "N", "N", "N", "N", "Ga", "Ga", "Ga", "Ga", "Ga", "Ga", "Ga", "Ga", "Ga", "Ga", "Ga", "Ga", "N", "N", "N", "N", "N", "N", "Ga", "Ga", "Ga", "Ga", "N", "N", "Zr", "Zr", "N", "N", "N", "N", "Zr", "Zr", "Zr", "Zr", "N", "N", "N", "N", "Zr", "Zr", "Zr", "Zr", "Co", "Zr", "Co", "Zr", "Co", "Zr", "Co", "Zr", "Zr", "Zr", "Zr", "Zr", "Zr", "Zr", "Zr", "Zr", "Zr", "Zr", "Zr", "Zr", "Co", "Co", "Co", "Co", "Zr", "Zr", "Zr", "Zr", "Zr", "Zr", "Zr", "Zr", "Co", "Co", "Co", "Co", "Zr", "Zr", "Zr", "Zr", "Zr", "Zr", "Zr", "Zr", "Zr", "Zr", "Zr", "Zr"], "cartesian_positions_angstrom": [[3.253, 2.499, -15.018], [1.653, 8.233, -14.956], [4.842, 8.367, -14.93], [0.05, 2.888, -14.72], [4.674, 4.725, -14.574], [3.158, 10.473, -14.55], [1.974, 4.696, -14.527], [0.096, 10.461, -14.479], [0.272, 5.793, -13.067], [3.411, 6.291, -13.042], [1.592, 7.546, -12.97], [4.785, 0.668, -12.782], [1.606, 0.698, -12.703], [3.21, 3.457, -12.333], [0.022, 8.909, -12.273], [3.06, 9.082, -12.258], [6.359, 11.038, -10.863], [4.732, 2.712, -10.832], [1.672, 2.699, -10.833], [3.216, 5.475, -10.845], [3.18, 10.996, -10.804], [0.04, 5.526, -10.801], [4.771, 8.317, -10.68], [1.565, 8.397, -10.501], [6.378, 1.889, -10.166], [4.851, 4.605, -10.115], [1.589, 4.594, -10.101], [3.207, 1.772, -9.995], [3.173, 7.306, -10.001], [4.788, 10.15, -9.972], [6.378, 7.292, -9.97], [1.559, 10.207, -9.91], [0.005, 1.849, -8.202], [4.797, 4.597, -8.173], [1.605, 4.593, -8.166], [3.199, 1.826, -8.099], [4.785, 10.142, -8.078], [3.19, 7.346, -8.093], [6.369, 7.348, -8.068], [1.59, 10.173, -8.027], [4.802, 2.769, -7.482], [1.59, 2.761, -7.481], [1.592, 8.286, -7.444], [3.2, 5.497, -7.464], [0.009, 5.498, -7.452], [4.78, 8.278, -7.433], [6.367, 0.049, -7.422], [3.197, 0.015, -7.391], [-0.005, 0.014, -5.504], [3.193, 11.049, -5.484], [1.593, 2.76, -5.541], [6.381, 5.513, -5.522], [4.789, 2.763, -5.542], [3.192, 5.514, -5.529], [1.595, 8.285, -5.513], [4.782, 8.286, -5.508], [4.786, 10.124, -4.847], [1.591, 10.126, -4.854], [6.378, 1.852, -4.855], [4.786, 4.599, -4.861], [3.192, 1.853, -4.861], [1.599, 4.598, -4.862], [6.379, 7.359, -4.86], [3.188, 7.359, -4.86], [4.783, 10.125, -2.917], [1.594, 10.125, -2.917], [6.377, 1.841, -2.917], [4.783, 4.602, -2.917], [3.188, 1.841, -2.917], [1.594, 4.602, -2.917], [6.377, 7.363, -2.917], [3.188, 7.363, -2.917], [0.0, 0.0, -2.277], [3.188, 11.045, -2.277], [1.594, 2.761, -2.277], [6.377, 5.522, -2.277], [4.783, 2.761, -2.277], [3.188, 5.522, -2.277], [1.594, 8.284, -2.277], [4.783, 8.284, -2.277], [0.0, 0.0, -0.32], [3.188, 11.045, -0.32], [1.594, 2.761, -0.32], [6.377, 5.522, -0.32], [4.783, 2.761, -0.32], [3.188, 5.522, -0.32], [1.594, 8.284, -0.32], [4.783, 8.284, -0.32], [4.783, 10.125, 0.32], [1.594, 10.125, 0.32], [6.377, 1.841, 0.32], [4.783, 4.602, 0.32], [3.188, 1.841, 0.32], [1.594, 4.602, 0.32], [6.377, 7.363, 0.32], [3.188, 7.363, 0.32], [4.783, 10.125, 2.277], [1.594, 10.125, 2.277], [6.377, 1.841, 2.277], [4.783, 4.602, 2.277], [3.188, 1.841, 2.277], [1.594, 4.602, 2.277], [6.377, 7.363, 2.277], [3.188, 7.363, 2.277], [0.0, 0.0, 2.917], [3.188, 11.045, 2.917], [1.594, 2.761, 2.917], [6.377, 5.522, 2.917], [4.783, 2.761, 2.917], [3.188, 5.522, 2.917], [1.594, 8.284, 2.917], [4.783, 8.284, 2.917], [-0.068, 0.025, 4.901], [3.137, 11.019, 4.907], [1.558, 2.767, 4.91], [6.44, 5.463, 4.92], [4.705, 2.796, 4.912], [3.27, 5.524, 4.891], [1.6, 8.283, 4.852], [4.832, 8.291, 4.857], [4.744, 10.111, 5.498], [1.496, 10.114, 5.456], [6.303, 1.883, 5.519], [4.839, 4.616, 5.672], [3.13, 1.839, 5.536], [1.711, 4.609, 5.554], [6.416, 7.308, 5.419], [3.211, 7.354, 5.507], [2.937, 0.277, 7.674], [1.825, 8.169, 7.671], [4.547, 7.894, 7.529], [5.755, 1.904, 7.916], [6.474, 7.353, 7.445], [1.996, 4.668, 7.561], [1.49, 10.043, 7.497], [5.05, 4.796, 7.686], [4.521, 9.918, 7.607], [3.084, 7.502, 9.035], [6.773, 5.592, 8.174], [3.449, 5.562, 8.499], [2.345, 2.811, 8.236], [-0.172, 10.65, 8.378], [7.098, 2.531, 9.235], [4.048, 2.302, 9.119], [3.8, 9.468, 9.837], [5.404, 3.818, 9.784], [6.939, 5.519, 10.26], [2.395, 10.832, 10.495], [3.9, 5.29, 10.484], [5.463, 10.743, 10.387], [3.896, 1.323, 11.037], [2.269, 6.807, 11.055], [7.125, 1.24, 10.952], [5.483, 6.764, 11.272], [3.888, 8.286, 11.749], [5.508, 2.728, 11.75], [7.094, 8.151, 11.888], [2.299, 2.611, 11.89], [2.263, 9.734, 12.424], [5.544, 9.723, 12.357], [7.151, 4.197, 12.276], [3.843, 4.205, 12.382], [7.068, 10.955, 14.059], [5.514, 1.919, 13.889], [3.936, 10.955, 14.073], [7.105, 7.402, 14.0], [5.504, 5.431, 13.969], [2.309, 1.875, 13.964], [2.298, 5.412, 14.017], [3.889, 7.441, 13.945], [5.504, 9.816, 15.742], [2.317, 9.83, 15.748], [7.092, 4.307, 15.696], [3.916, 4.325, 15.723], [5.497, 6.851, 16.868], [2.315, 6.852, 16.873], [7.09, 1.34, 16.867], [3.913, 1.344, 16.861], [5.505, 3.754, 18.56], [2.317, 3.752, 18.554], [7.099, 9.272, 18.557], [3.91, 9.271, 18.562], [5.5, 0.321, 18.554], [2.315, 0.322, 18.556], [7.097, 5.837, 18.575], [3.908, 5.841, 18.573], [5.508, 6.867, 20.292], [2.316, 6.867, 20.295], [7.101, 1.341, 20.281], [3.907, 1.343, 20.281], [5.508, 9.817, 21.37], [2.316, 9.817, 21.367], [7.109, 4.304, 21.384], [3.916, 4.309, 21.386], [5.519, 5.358, 23.068], [2.32, 5.37, 23.062], [7.101, 10.897, 23.03], [3.906, 10.898, 23.023], [5.508, 1.911, 23.113], [2.32, 1.924, 23.162], [7.099, 7.436, 23.188], [3.922, 7.426, 23.164], [5.493, 9.884, 24.752], [2.328, 9.912, 24.754], [7.088, 4.33, 24.795], [3.958, 4.333, 24.791], [5.505, 6.753, 26.045], [2.348, 6.848, 25.929], [7.041, 1.333, 25.992], [3.946, 1.324, 26.029]]}, "structure_relaxed_in_r2scan": {"lattice_angstrom": [[6.377, 0.0, 0.0], [0.0, 11.045, 0.0], [-1.005, 1.092, 42.453]], "species": ["Zr", "Zr", "Zr", "Zr", "Co", "Co", "Co", "Co", "Zr", "Zr", "N", "Zr", "Zr", "Zr", "Zr", "Zr", "N", "N", "N", "N", "N", "N", "N", "N", "Ga", "Ga", "Ga", "Ga", "Ga", "Ga", "Ga", "Ga", "N", "N", "N", "N", "N", "N", "N", "N", "Ga", "Ga", "Ga", "Ga", "Ga", "Ga", "Ga", "Ga", "N", "N", "N", "N", "N", "N", "N", "N", "Ga", "Ga", "Ga", "Ga", "Ga", "Ga", "Ga", "Ga", "N", "N", "N", "N", "N", "N", "N", "N", "Ga", "Ga", "Ga", "Ga", "Ga", "Ga", "Ga", "Ga", "N", "N", "N", "N", "N", "N", "N", "N", "Ga", "Ga", "Ga", "Ga", "Ga", "Ga", "Ga", "Ga", "N", "N", "N", "N", "N", "N", "N", "N", "Ga", "Ga", "Ga", "Ga", "Ga", "Ga", "Ga", "Ga", "N", "N", "N", "N", "N", "N", "N", "N", "Ga", "Ga", "Ga", "Ga", "Ga", "Ga", "Ga", "Ga", "Ga", "Ga", "Ga", "Ga", "N", "N", "N", "N", "N", "N", "Ga", "Ga", "Ga", "Ga", "N", "N", "Zr", "Zr", "N", "N", "N", "N", "Zr", "Zr", "Zr", "Zr", "N", "N", "N", "N", "Zr", "Zr", "Zr", "Zr", "Co", "Zr", "Co", "Zr", "Co", "Zr", "Co", "Zr", "Zr", "Zr", "Zr", "Zr", "Zr", "Zr", "Zr", "Zr", "Zr", "Zr", "Zr", "Zr", "Co", "Co", "Co", "Co", "Zr", "Zr", "Zr", "Zr", "Zr", "Zr", "Zr", "Zr", "Co", "Co", "Co", "Co", "Zr", "Zr", "Zr", "Zr", "Zr", "Zr", "Zr", "Zr", "Zr", "Zr", "Zr", "Zr"], "cartesian_positions_angstrom": [[3.275, 2.474, -15.127], [1.631, 8.186, -15.015], [4.787, 8.261, -14.966], [0.046, 2.684, -14.709], [4.764, 4.674, -14.583], [3.185, 10.426, -14.602], [1.812, 4.61, -14.578], [0.022, 10.468, -14.52], [0.2, 5.814, -13.002], [3.334, 6.203, -13.062], [1.506, 7.543, -12.989], [4.748, 0.653, -12.763], [1.598, 0.66, -12.704], [3.215, 3.433, -12.462], [0.009, 8.96, -12.318], [3.026, 9.037, -12.318], [6.348, 11.037, -10.828], [4.713, 2.716, -10.802], [1.664, 2.706, -10.798], [3.21, 5.493, -10.792], [3.185, 11.011, -10.784], [0.024, 5.529, -10.764], [4.775, 8.321, -10.634], [1.576, 8.363, -10.496], [6.368, 1.894, -10.19], [4.825, 4.592, -10.138], [1.592, 4.584, -10.128], [3.193, 1.789, -10.009], [3.179, 7.309, -10.007], [4.774, 10.145, -9.978], [6.373, 7.311, -9.983], [1.564, 10.187, -9.956], [-0.002, 1.847, -8.181], [4.791, 4.594, -8.15], [1.599, 4.592, -8.145], [3.191, 1.827, -8.076], [4.78, 10.142, -8.051], [3.19, 7.346, -8.068], [6.369, 7.348, -8.052], [1.587, 10.166, -8.03], [4.795, 2.765, -7.493], [1.583, 2.76, -7.493], [1.591, 8.286, -7.463], [3.194, 5.495, -7.476], [0.004, 5.496, -7.468], [4.779, 8.278, -7.444], [6.368, 0.043, -7.438], [3.188, 0.012, -7.405], [-0.005, 0.013, -5.494], [3.189, 11.048, -5.474], [1.59, 2.76, -5.528], [6.379, 5.514, -5.513], [4.786, 2.763, -5.528], [3.19, 5.514, -5.518], [1.594, 8.287, -5.506], [4.781, 8.286, -5.497], [4.784, 10.125, -4.859], [1.589, 10.125, -4.864], [6.376, 1.852, -4.866], [4.784, 4.599, -4.872], [3.189, 1.852, -4.872], [1.596, 4.598, -4.873], [6.378, 7.359, -4.873], [3.186, 7.359, -4.872], [4.783, 10.125, -2.917], [1.594, 10.125, -2.917], [6.377, 1.841, -2.917], [4.783, 4.602, -2.917], [3.188, 1.841, -2.917], [1.594, 4.602, -2.917], [6.377, 7.363, -2.917], [3.188, 7.363, -2.917], [0.0, 0.0, -2.277], [3.188, 11.045, -2.277], [1.594, 2.761, -2.277], [6.377, 5.522, -2.277], [4.783, 2.761, -2.277], [3.188, 5.522, -2.277], [1.594, 8.284, -2.277], [4.783, 8.284, -2.277], [0.0, 0.0, -0.32], [3.188, 11.045, -0.32], [1.594, 2.761, -0.32], [6.377, 5.522, -0.32], [4.783, 2.761, -0.32], [3.188, 5.522, -0.32], [1.594, 8.284, -0.32], [4.783, 8.284, -0.32], [4.783, 10.125, 0.32], [1.594, 10.125, 0.32], [6.377, 1.841, 0.32], [4.783, 4.602, 0.32], [3.188, 1.841, 0.32], [1.594, 4.602, 0.32], [6.377, 7.363, 0.32], [3.188, 7.363, 0.32], [4.783, 10.125, 2.277], [1.594, 10.125, 2.277], [6.377, 1.841, 2.277], [4.783, 4.602, 2.277], [3.188, 1.841, 2.277], [1.594, 4.602, 2.277], [6.377, 7.363, 2.277], [3.188, 7.363, 2.277], [0.0, 0.0, 2.917], [3.188, 11.045, 2.917], [1.594, 2.761, 2.917], [6.377, 5.522, 2.917], [4.783, 2.761, 2.917], [3.188, 5.522, 2.917], [1.594, 8.284, 2.917], [4.783, 8.284, 2.917], [-0.052, 0.039, 4.887], [3.147, 10.995, 4.855], [1.574, 2.776, 4.884], [6.424, 5.482, 4.905], [4.694, 2.8, 4.875], [3.25, 5.526, 4.867], [1.621, 8.283, 4.867], [4.865, 8.314, 4.818], [4.758, 10.125, 5.515], [1.509, 10.129, 5.492], [6.308, 1.921, 5.566], [4.814, 4.614, 5.671], [3.133, 1.808, 5.539], [1.688, 4.61, 5.556], [6.421, 7.324, 5.45], [3.249, 7.356, 5.495], [3.012, 0.343, 7.687], [1.556, 8.308, 7.919], [4.436, 7.915, 7.513], [5.764, 1.892, 7.905], [6.38, 7.372, 7.448], [1.907, 4.719, 7.535], [1.47, 10.127, 7.49], [4.952, 4.834, 7.635], [4.49, 9.92, 7.589], [2.905, 7.512, 8.985], [6.658, 5.59, 8.193], [3.37, 5.605, 8.48], [2.251, 2.959, 8.368], [-0.254, 10.698, 8.438], [7.019, 2.59, 9.242], [3.943, 2.235, 9.039], [3.756, 9.416, 9.882], [5.288, 3.834, 9.826], [6.811, 5.52, 10.228], [2.31, 10.808, 10.504], [3.766, 5.291, 10.438], [5.355, 10.706, 10.456], [3.782, 1.312, 11.036], [2.166, 6.766, 11.113], [7.01, 1.244, 10.955], [5.394, 6.772, 11.283], [3.762, 8.272, 11.773], [5.388, 2.703, 11.717], [6.987, 8.156, 11.868], [2.172, 2.598, 11.845], [2.141, 9.702, 12.407], [5.434, 9.714, 12.408], [7.02, 4.183, 12.295], [3.718, 4.176, 12.366], [6.992, 10.924, 14.123], [5.393, 1.89, 13.886], [3.792, 10.915, 14.114], [6.981, 7.403, 14.024], [5.384, 5.395, 13.995], [2.194, 1.878, 13.964], [2.183, 5.379, 14.061], [3.762, 7.447, 13.969], [5.388, 9.736, 15.813], [2.205, 9.746, 15.819], [6.974, 4.232, 15.744], [3.796, 4.239, 15.762], [5.387, 6.785, 16.861], [2.21, 6.792, 16.865], [6.985, 1.277, 16.846], [3.812, 1.279, 16.841], [5.396, 3.678, 18.555], [2.212, 3.669, 18.538], [6.992, 9.194, 18.558], [3.805, 9.207, 18.575], [5.401, 0.308, 18.603], [2.209, 0.308, 18.597], [6.997, 5.808, 18.603], [3.8, 5.806, 18.61], [5.407, 6.85, 20.361], [2.212, 6.852, 20.368], [7.002, 1.328, 20.35], [3.802, 1.326, 20.348], [5.411, 9.777, 21.359], [2.212, 9.77, 21.368], [7.011, 4.253, 21.354], [3.812, 4.264, 21.352], [5.424, 5.342, 23.073], [2.22, 5.327, 23.086], [7.005, 10.895, 23.057], [3.81, 10.899, 23.051], [5.408, 1.944, 23.167], [2.222, 1.968, 23.264], [7.003, 7.442, 23.252], [3.827, 7.429, 23.207], [5.391, 9.868, 24.796], [2.234, 9.907, 24.806], [6.984, 4.358, 24.854], [3.87, 4.357, 24.836], [5.406, 6.806, 26.012], [2.241, 6.85, 25.97], [6.959, 1.318, 26.01], [3.85, 1.32, 25.999]]}}], "notes_on_the_results": {"notes": ["in cell 1 one or more of the contact's atoms have at least four N neighbours, as in their nitride, which the mixed layer's thickness can miss; the barrier is that of this reacted interface", "in cell 1 the two interfaces together hold much more N than the semiconductor's formula gives, as the search could add and remove atoms; a real contact with less N to draw on could have another barrier", "in its cell the two crystals have mixed, so the interface isn't abrupt: the barrier there is that of the mixed layer found, and not of the contact's own crystal and face, and the interface energy includes the heat of that reaction, as far as this thin cell and short search let it go", "the search could add or remove atoms at the chemical potentials given, as if from a reservoir, and the interface energy includes what that gained; had the two crystals been their only source, with pure elements left over, the same cells would give −0.47 J/m², or less if those elements reacted in turn"]}, "run_times": ["structure search with the learned potential PET-MAD (210 atoms): 737 s on 16 vCPUs (Intel Xeon).", "r²SCAN relaxation in our DFT code (210 atoms): 4,280 s on 16 vCPUs (Intel Xeon).", "r²SCAN single point in our DFT code (210 atoms): 2,595 s on 60 vCPUs (AMD EPYC)."]}